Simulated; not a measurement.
{"formula": "Ni2GeF8", "space_group": "C2/m", "property": "band gap and magnetic moments under pressure", "method": {"name": "r²SCAN+U (U = 2.4 eV on Ni), from cells of slightly less and more volume with the shape and atoms relaxed, at 0 K", "program": "dft", "known_error": "In our tests of r²SCAN on nine mostly stiff crystals without moments, the gap's dE/d ln V was on average 1.0 eV from the measured one and its dE/dP 7 meV per GPa, though a soft crystal's error per GPa can be many times that, and those tests say nothing of a magnet's slopes."}, "notes": ["The remaining notes are on the crystal's structure and ground state.", "In our tests on five chlorides and bromides, the gap in r²SCAN with a U was up to 1.5 eV too narrow. We have tested no fluoride, whose gap may be several eV too narrow.", "r²SCAN+U can choose the wrong magnetic order, or give one to a crystal that really has none."], "values": {"gap_slope_with_pressure_meV_per_GPa": 15.3, "gap_slope_with_log_volume_eV": -1.33, "least_direct_gap_slope_with_log_volume_eV": -1.36, "log_moment_slope_with_log_volume": 0.02, "hydrostatic_bulk_modulus_GPa": 86.7}, "structure": {"cell": {"a": 8.889, "b": 6.568, "c": 4.193, "beta": 89.7}, "sites": [["Ni", "4i", 0.3803, 0, 0.2429], ["Ge", "2a", 0, 0, 0], ["F", "4i", 0.1585, 0, 0.2634], ["F", "4i", 0.3976, 0, 0.7434], ["F", "8j", 0.0971, 0.1942, 0.7741]], "relaxed_in": "r²SCAN+U (U = 2.4 eV on Ni)", "starting_structure": "a calculated one from the Alexandria database"}, "ground_state": {"method": "r²SCAN+U", "program": "dft", "energy_above_hull_meV_per_atom": 74, "band_gap_eV": 4.93, "magnetic_order": "antiferromagnetic"}, "notes_on_the_results": {"notes": ["With 2% less and more volume (steps of 0.02 in ln V), and the shape and atoms relaxed, in the same magnetic order, the pressure changes by +1.82 and −1.65 GPa, which is a bulk modulus of 86.7 GPa. Each 1% of volume changes a by 0.41%, b by 0.24% and c by 0.34%, and the angles too.", "The r²SCAN+U gap changes by +26 meV when squeezed and by −27 meV when stretched, so dE/d ln V is −1.33 eV and dE/dP is 15.3 meV per GPa.", "The least direct gap changes by +26 meV when squeezed and by −29 meV when stretched, so its dE/d ln V is −1.36 eV and its dE/dP is 15.7 meV per GPa.", "The integral of the spin density's size, which is 0.36 μB per atom, changes by −0.04% when squeezed and by +0.04% when stretched, so d ln m/d ln V is 0.02."]}, "run_times": {"this_property": ["r²SCAN+U relaxation in a fixed cell, 9 runs (22 atoms, 175 k-points, spin-polarised): from 22 s (2 steps) to 86 s (4 steps) on 16 vCPUs, summing to 8.2 min.", "r²SCAN+U single point with band energies, 3 runs (22 atoms, 175 k-points, spin-polarised): from 17 s (bands at 79 k-points) to 65 s (bands at 97 k-points) on 16 vCPUs, summing to 1.9 min.", "Together these used 2.7 vCPU-hours."]}}